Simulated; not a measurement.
{"formula": "SiPBr", "space_group": "Pmn2_1", "property": "band gap", "method": {"name": "HSE06, without phonons or spin–orbit coupling, but for the values that name the coupling", "program": "dft", "known_error": "In our tests on 150 semiconductors to which it gave 1 to 4 eV, HSE06 missed the measured gap by 0.3 eV on average, and was up to about 1 eV too narrow in ionic ones."}, "values": {"band_gap_eV": 2.86, "gap_type": "direct", "valence_top_at": "Γ", "conduction_bottom_at": "Γ", "least_direct_gap_eV": 2.86, "band_gap_with_spin_orbit_eV": 2.81}, "structure": {"cell": {"a": 3.59, "b": 7.677, "c": 5.268}, "sites": [["Si", "2a", 0, 0.109, 0], ["P", "2a", 0, 0.8669, 0.2403], ["Br", "2a", 0, 0.3599, 0.2118]], "relaxed_in": "r²SCAN+rVV10", "starting_structure": "a calculated one from the Alexandria database"}, "ground_state": {"method": "r²SCAN+rVV10", "program": "dft", "energy_above_hull_meV_per_atom": 13, "band_gap_eV": 2.29, "magnetic_order": "none"}, "notes_on_the_results": {"notes": ["The gap with spin–orbit coupling is HSE06's, less the 0.05 eV that the coupling takes from the gap in r²SCAN on this structure.", "The remaining notes are on the crystal's structure and ground state.", "The crystal's relaxation began in space group P2_1 with 6 atoms in the primitive cell, and ended within 0.03 Å of the higher symmetry of space group Pmn2_1."]}, "run_times": {"this_property": ["HSE06 single point with band energies (6 atoms, 72 k-points, bands at 5 k-points): 16 s on 16 vCPUs (Intel Xeon).", "r²SCAN single point, 2 runs (6 atoms): 4 s (60 k-points) and 14 s (280 k-points) on 4 vCPUs (Intel Xeon).", "r²SCAN single point with band energies, 2 runs (6 atoms, 60 k-points): 6 s (bands at 19 k-points) and 10 s (bands at 102 k-points) on 4 vCPUs (Intel Xeon).", "r²SCAN+SOC single point with band energies (6 atoms, 60 k-points, with a search for the band edges over many further k-points): 17 s on 16 vCPUs (Intel Xeon).", "Together these used 11 vCPU-minutes.", "Of these, the runs added for a study of the band edges with spin–orbit coupling (methods run: r²SCAN, r²SCAN+SOC) used 6.8 vCPU-minutes.", "A calculation may also rest on runs that weren't added for it."]}}